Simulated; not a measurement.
{"formula": "RuHCl5", "space_group": "C2/c", "property": "refractive index and optical absorption", "method": {"name": "r²SCAN+rVV10 by independent particles, moved to HSE06's gap, without excitons, local fields, phonons or spin–orbit coupling", "program": "dft", "known_error": "We have no test on magnets, and in our tests on 54 other crystals with direct gaps over 1.2 eV, it missed the refractive index measured below the gap by 3% on average."}, "notes": ["The onsets share the error of HSE06's gap. In our one test on a magnet of a 4d or 5d metal HSE06's gap was about 2 eV wider than the measured one, and in 44 magnetic insulators of 3d metals it missed by 0.7 eV on average.", "The remaining notes are on the crystal's structure and ground state.", "Without a U, the gap in r²SCAN+rVV10 of a compound with moments on an open d shell can be several times too narrow.", "r²SCAN+rVV10 can choose the wrong magnetic order, or give one to a crystal that really has none."], "caution": "Some of these results are doubtful; see the notes after them.", "structure": {"cell": {"a": 11.66, "b": 6.439, "c": 8.46, "beta": 112.28}, "sites": [["Ru", "4a", 0, 0, 0], ["H", "4e", 0, 0.3237, 0.25], ["Cl", "4e", 0, 0.8284, 0.25], ["Cl", "8f", 0.0849, 0.3127, 0.4419], ["Cl", "8f", 0.1934, 0.1184, 0.1413]], "relaxed_in": "r²SCAN+rVV10", "starting_structure": "a calculated one from the Alexandria database"}, "values": {"refractive_index_at_long_wavelengths": 2.33, "electronic_permittivity": 5.44, "refractive_index_at_589_nm": 2.81, "refractive_index_at_589_nm_by_polarisation": {"along b": 2.6, "at 15° from c": 2.64, "at 37° from a": 3.17}, "birefringence_at_long_wavelengths": 0.412, "birefringence_at_589_nm": 0.567, "abbe_number": null, "onset_of_direct_absorption_at_1_per_μm_eV": 2.02, "onset_above_band_gap_eV": 0.11, "onset_of_direct_absorption_at_10_per_μm_eV": 2.45, "direct_absorption_at_589_nm_per_μm": 7.7, "efficiency_of_an_ideal_solar_cell_0.5_μm_thick_by_direct_absorption_percent": 21.3}, "ground_state": {"method": "r²SCAN+rVV10", "program": "dft", "energy_above_hull_meV_per_atom": 30, "magnetic_order": "antiferromagnetic"}, "notes_on_the_results": {"notes": ["Every transition is moved up by 1.12 eV, which makes the least direct gap 1.94 eV, as in HSE06. The band gap in HSE06 is 1.91 eV, and without phonons nothing is absorbed between the two.", "The transition across r²SCAN+rVV10's least direct gap is forbidden or nearly so: its Kane energy 2|p|²/m is under 0.01 eV. No transition at that point up to 3.0 eV higher has a mean Kane energy of 1 eV.", "The polarisations' onsets lie close together: their spread, from where one reaches 1 per μm to where all do, is 0.03 eV.", "Up to 9 eV, the mean ε₂, smoothed by 0.1 eV, has peaks of 3.3 at 2.6 eV, 7.9 at 3.3 eV, 3.7 at 5.2 eV and 5.7 at 6.7 eV.", "Light of 589 nm lies above the direct gap, so the index there is the real part of a complex one, which we haven't tested and which can change fast with the wavelength. The mean index rises by 0.1695 from 656 to 486 nm, for an Abbe number of 10.6, which doesn't count, since the crystal absorbs at or near those wavelengths.", "Sunlight (AM1.5G) offers 16.7 mA/cm² above the band gap of 1.91 eV, of which a film 500 nm thick on a mirror, with no reflection at its front, absorbs 14.4. With only the radiative loss of a perfect absorber with that gap, a film's efficiency would be 21.3%. That is as uncertain as the absorption near the edge.", "The shift exceeds the gap that it corrects, so the strength of the absorption near the edge is uncertain. Where that absorption is strong, the index is uncertain too, even at long wavelengths. In a magnet one shift for all transitions is crude, and those within an ion's own shell, which colour many such crystals, are missing. Local fields would lower the index and the absorption most for light polarised perpendicular to its chains.", "The remaining notes are on the crystal's structure and ground state.", "The ground state leaves out spin–orbit coupling, which is strong on Ru, and can change or remove the moments, and with them the order and any gap."]}, "run_times": {"this_property": ["HSE06 single point with band energies (28 atoms, 12 k-points, bands at 7 k-points, spin-polarised): 74 s on 16 vCPUs (Intel Xeon).", "r²SCAN+rVV10 single point with independent-particle optics (28 atoms, 72 k-points, 36-point k-mesh for the optics, 236 bands, k·p interpolation between the k-points, spin-polarised): 2.5 min on 16 vCPUs (Intel Xeon).", "r²SCAN+rVV10 single point with independent-particle optics (28 atoms, 72 k-points, 1 k-point for the optics, 60 empty bands, spin-polarised): 76 s on 16 vCPUs (Intel Xeon).", "Together these used 80 vCPU-minutes."]}}